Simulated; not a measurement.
{"formula": "FeNi6Pt2", "space_group": "C2/m", "property": "Bader charges", "method": {"name": "r²SCAN, with Bader's analysis of the density", "program": "our DFT code", "known_error": "In our tests on over 100 crystals, our DFT code's and VASP's mean charges of an element differed by 0.01 e in the median, and by about 0.3 e at most, in perchlorates, where our DFT code's match a calculation with all the electrons."}, "notes": ["Sites are numbered by element in the order of the structure's list, and are given only where an element's atoms differ by 0.05 e or more.", "A Bader charge is not an oxidation state: in a salt it's usually smaller, and in an alloy it also counts how the atoms share the space.", "Our own script averages the atoms' charges, and gives any maximum of the density on a bond between two like atoms of a non-metal or metalloid to those atoms.", "Electrons between the atoms, as in an electride, count as an atom's unless the density has a maximum there.", "The values leave out spin–orbit coupling.", "The remaining notes are on the crystal's structure and ground state.", "r²SCAN puts the magnetic metals Cr, Fe and Co too low in energy beside many of their compounds, so one that has been made can seem unstable, most of all where that element is among its competing phases.", "r²SCAN can give a metal moments that are too large, or that the real one lacks, and can choose the wrong order."], "values": {"mean_charges_e": {"Fe": 0.53, "Ni": 0.07, "Pt": -0.47}, "charges_of_unlike_sites_e": {"Ni1": 0.18, "Ni2": -0.04, "Ni3": 0.06}, "mean_basin_volumes_Å3": {"Fe": 10.3, "Ni": 10.7, "Pt": 16.1}}, "structure": {"cell": {"a": 8.19, "b": 3.594, "c": 7.703, "beta": 109.32}, "sites": [["Fe", "2a", 0, 0, 0], ["Ni", "4i", 0.0039, 0, 0.6837], ["Ni", "4i", 0.3316, 0, 0.1029], ["Ni", "4i", 0.343, 0, 0.791], ["Pt", "4i", 0.3324, 0, 0.4331]], "relaxed_in": "r²SCAN", "starting_structure": "a calculated one from the Alexandria database"}, "ground_state": {"method": "r²SCAN", "program": "our DFT code", "energy_above_hull_meV_per_atom": 58, "magnetic_order": "ferromagnetic"}, "run_times": {"this_property": ["Our DFT code, r²SCAN single point with Bader charges (9 atoms, 864 k-points, spin-polarised): 74 s on 16 vCPUs (AMD EPYC)."]}}